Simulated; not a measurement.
{"step": "Ni(CH2CHCH)(Cp)* → Ni(Cp)* + CH2CHCH*", "abbreviations": {"Cp": "cyclopentadienyl, C5H5"}, "face": "NiSi(010)", "about": "Part of a network of reactions for the thermal atomic layer deposition of NiSi on itself. The slab was cut from the crystal at rev-vdW-DF2's lattice (a = 5.156, b = 3.364, c = 5.600 Å), and is 6.7 Å thick, with its lowest 40% of atoms held and Ni and Si outermost. In rev-vdW-DF2 its surface energy is 16% above that of the lowest face that was tried, (111), at chemical potentials midway between those of the film's equilibria with its two neighbouring solids. In rev-vdW-DF2's tests of this slab with Cl, CO and an adatom, a finer k-mesh than the energies' moved an energy of adsorption by up to 0.01 eV (0.9%), a wider cell (where the site was the same) by 0.05 eV (3.9%), and more held layers by 0.03 eV (2.3%), where the percentages are of those energies' mean size. Large adsorbates in the wide cell also shift the top atoms sideways, by up to 0.5 Å, which those tests don't cover. ", "method": "Plane-wave PAW DFT in our DFT code. rev-vdW-DF2 made the structures and vibrations, from starts that learned potentials proposed, and r²SCAN+rVV10, optB88-vdW and RPBE are single points on those structures. optB88-vdW is close kin to rev-vdW-DF2, so their agreement shows little, and RPBE has no dispersion, so it binds large fragments too weakly. A star marks what is adsorbed. Each fragment is alone in its cell on a clean face, where a film that grows is crowded and rough. Energies are electronic, with no zero-point energy unless they say so. The slab is Ni40Si40, with its lowest 32 atoms held, in a cell of 1.16 nm² by 22.5 Å, with a dipole correction. Its k-mesh is 2×2 shifted for structures and 3×3 shifted for energies, which are extrapolated from a Gaussian smearing of 0.2 eV. Each energy had a search for lower electronic states. rev-vdW-DF2's also tested for a magnet, and the other methods have spin only where it found one. Wavenumbers are with the slab held still, so by the reduced mass the stretch of a bond to one of its atoms is too low, by up to about half where that atom is much the lighter. Reactants and products are each at their lowest found, and apart, from runs that aren't among those timed here. Atoms count as bonded within 1.22 times the sum of their covalent radii plus 0.1 Å, and hollows of different stacking aren't told apart.", "search": "The learned potential PET-MAD began 32 scans, and refined the lowest, which it also tried at 24 other places. Another learned potential climbed from 32 copies of the lowest tops. DFT tried 2 of the lowest paths, and a lower one may exist. Moves between sites and conformers are taken to be faster than the step. One calculator jumped between all these structures, which is the likely cause of any warning on its trajectory's energy.", "known_errors": ["Against 15 barriers of small molecules on Ru, Rh, Ir and NiAl, derived from measurements (three are those of functionals that match molecular beams, one of them RPBE), the mean absolute error was 0.41 eV (46% of the mean size) in rev-vdW-DF2, 0.50 (55%) in r²SCAN+rVV10, 0.35 (39%) in optB88-vdW and 0.16 (18%) in RPBE. On average rev-vdW-DF2 put the 7 from the gas 0.56 eV (77%) too low, the 5 splittings on the surface 0.29 eV (31%) too low and the 3 recombinations 0.28 eV (22%) too high. In rev-vdW-DF2, 29 differences between them of over 0.2 eV (0.87 on average) were 58% off, and 86% had the right sign. So rev-vdW-DF2 missed our pass mark (0.2 eV and 25%, with differences under 50% off and 85% right in sign). RPBE met it. Trends between faces are barely tested. No measured case had a halogen, a precursor or a large ligand, or was on Mo or a silicide.", "In all 26 whole reactions that were checked against tabulated enthalpies (of metal halides, carbonyls and RuO₄), all four methods put the way from the gaseous precursor to the film too far uphill, by a mean 1.6 to 1.9 eV a molecule (47% to 57% of the mean size). Their spread doesn't show this error, and how it's shared among the steps is unknown.", "A random 162 steps were searched again on PET-MAD alone, about three times as hard and from another seed. In rev-vdW-DF2 its top was over 0.1 eV lower (about 14% of a typical barrier) in 24, and that much higher in 11. Only 10 of the lower ones were converged saddles that lead to the products, and those were at most 0.5 eV lower.", "As a test of the program alone, VASP made r²SCAN+rVV10 single points on the same structures for 1099 steps of smaller fragments without spin. Its barriers differed from our DFT code's by a mean 0.004 eV (0.6% of their mean size), and by at most 0.03."], "outcome": "The top is a saddle that was converged on DFT's forces, with a negative curvature along its mode. DFT relaxations from its two sides gave the structures before and after it. Those could stop at 0.05 eV/Å, so either may be a shelf and no true minimum.", "top_above_the_reactants_eV": {"rev-vdW-DF2": 0.61, "r²SCAN+rVV10": 0.71, "optB88-vdW": 0.59, "RPBE": 0.51, "range": "0.20 eV, 33% of their mean size (0.12 eV without RPBE)"}, "reaction_energy_eV": {"rev-vdW-DF2": -0.84, "r²SCAN+rVV10": -0.94, "optB88-vdW": -0.82, "RPBE": -0.96, "range": "0.14 eV, 16% of their mean size (0.12 eV without RPBE)", "signs": "agree"}, "rates": {"about": "By transition-state theory, at kT/h over the highest in free energy of the top and the two sides, with no tunnelling, diffusion or count of equivalent paths. Where two fragments meet, a constant is per site, and is to be multiplied by both coverages. The adsorbate's atoms vibrate harmonically on a rigid slab, with imaginary modes and those under 50 cm⁻¹ raised to that, which understates the entropy of what is loosely bound.", "°C": [200, 300, 400], "forward": {"rev-vdW-DF2_zero_point_change_to_the_top_eV": -0.05, "rev-vdW-DF2_prefactor_over_the_top_at_300_°C_per_s": "7.7e+12", "log10_rate_constant_per_s": {"rev-vdW-DF2": [6.8, 7.9, 8.7], "r²SCAN+rVV10": [5.8, 7.1, 8.0], "optB88-vdW": [7.1, 8.1, 8.9], "RPBE": [7.9, 8.8, 9.5], "range": [2.1, 1.7, 1.5], "range_without_RPBE": [1.3, 1.0, 0.9]}}, "backward": {"rev-vdW-DF2_zero_point_change_to_the_top_eV": -0.05, "rev-vdW-DF2_prefactor_over_the_top_at_300_°C_per_s": "1.2e+13", "log10_rate_constant_per_s": {"rev-vdW-DF2": [-1.9, 0.8, 2.6], "r²SCAN+rVV10": [-4.0, -1.0, 1.1], "optB88-vdW": [-1.4, 1.2, 3.0], "RPBE": [-2.0, 0.7, 2.5], "range": [2.6, 2.2, 1.9], "range_without_RPBE": [2.6, 2.2, 1.9]}}}, "in_rev-vdW-DF2": {"apart": {"Ni(CH2CHCH)(Cp)*": "Ni to 3 Ni and 3 Si; C to 1 Ni (×3); C to 1 Si (×3)", "Ni(Cp)*": "Ni to 3 Ni and 3 Si; C to 1 Ni (×2); C to 1 Si", "CH2CHCH*": "C to 1 Ni and 1 Si; C to 1 Si (×2)"}, "along_the_path": {"before": {"eV_against_the_top_on_the_structures_mesh": -0.58, "parting_Ni1–C12_Å": 1.91, "bonded": "Ni to 3 Ni and 3 Si; C to 1 Ni (×3); C to 1 Si (×3)"}, "top": {"eV_against_the_top_on_the_structures_mesh": 0.0, "parting_Ni1–C12_Å": 3.02, "bonded": "Ni to 3 Ni and 3 Si; C to 1 Ni (×3); C to 1 Si (×3)"}, "after": {"eV_against_the_top_on_the_structures_mesh": -0.31, "parting_Ni1–C12_Å": 3.89, "bonded": "Ni to 3 Ni and 3 Si; C to 1 Ni (×2); C to 1 Si (×3); C to 2 Ni"}}, "at_the_top": {"bonds_to_the_slab_Å": {"Ni1–Si(s)": [2.15, 2.31, 2.46], "Ni1–Ni(s)": [2.39, 2.67, 2.78], "C2–Ni(s)": [2.21], "C4–Ni(s)": [2.16], "C8–Si(s)": [1.92], "C10–Si(s)": [1.98], "C12–Ni(s)": [1.94], "C16–Si(s)": [1.91]}, "own_bonds_Å": {"C2–C4": 1.4, "Ni1–C6": 2.05, "C4–C6": 1.5, "C6–C8": 1.54, "C2–C10": 1.52, "C8–C10": 1.54, "C12–C14": 1.36, "C14–C16": 1.49}, "bader_charge_e": -2.45, "bader_charges_e": {"Ni1": -0.18, "C2": -0.12, "C4": -0.13, "C6": -0.17, "C8": -0.57, "C10": -0.54, "C12": -0.28, "C14": -0.05, "C16": -0.64}, "work_function_eV": {"clean": 5.01, "with_it": 4.2}, "d_band_centre_of_the_bonded_atoms_when_clean_eV": -2.02, "largest_move_of_a_slab_atom_Å": 0.37, "wavenumbers_cm-1": "105i 120 132 137 160 178 207 238 246 255 296 358 396 437 490 539 586 601 684 709 726 735 759 793 856 883 901 903 928 929 971 1001 1033 1051 1060 1065 1137 1168 1192 1205 1241 1284 1357 1377 1500 2896 2899 2929 2933 2975 2978 3014 3061 3076", "structure_Å": "Ni1 0.00 0.00 0.65; C2 -2.88 2.61 1.91; H3 -3.83 3.00 2.30; C4 -2.50 1.27 2.09; H5 -3.13 0.54 2.60; C6 -1.01 1.12 2.04; H7 -0.60 0.62 2.94; C8 -0.49 2.54 1.77; H9 0.31 2.84 2.46; C10 -1.68 3.52 1.74; H11 -1.65 4.25 2.57; C12 1.87 -2.01 1.92; H13 2.73 -1.65 2.49; C14 0.92 -2.72 2.59; H15 1.04 -2.89 3.67; C16 -0.28 -3.28 1.90; H17 -0.42 -4.35 2.11; H18 -1.22 -2.78 2.18; Si(s) 1.08 0.18 -1.56; Ni(s) -0.54 -1.42 -1.55; Ni(s) -1.15 1.17 -1.60; Si(s) 0.27 2.21 0.05; Si(s) -2.03 -0.34 0.03; Ni(s) 1.84 -1.41 0.08; Ni(s) -3.53 1.39 0.19; Si(s) -1.96 4.57 0.08; Si(s) 0.15 -3.00 0.06"}}, "doubts": ["Some of these results are doubtful; see the notes after them."], "notes_on_the_results": {"doubts": ["Ni(CH2CHCH)(Cp)* has a ring that lies on the slab, and holds its Ni by only one carbon, so it's well on the way to splitting."]}, "run_times": ["a search for a fragment's poses with the learned potential PET-MAD (98 atoms): 1,276 s on 16 vCPUs (Intel Xeon).", "a search for a step's saddles with the learned potential PET-MAD (98 atoms): 1,107 s on 16 vCPUs (Intel Xeon).", "rev-vdW-DF2 search for a saddle and its ends in our DFT code, with the learned potential PET-MAD choosing the steps (98 atoms): 944 s on 16 vCPUs (AMD EPYC).", "rev-vdW-DF2 relaxation of a slab in our DFT code (80 atoms): 40 s on 16 vCPUs (Intel Xeon).", "rev-vdW-DF2 single point on a slab in our DFT code, with a search for lower electronic states, 3 runs (80 to 98 atoms): 25 to 288 s each on 16 vCPUs (AMD EPYC, Intel Xeon).", "r²SCAN+rVV10 single point on a slab in our DFT code, with a search for lower electronic states, 2 runs (80 to 98 atoms): 201 to 243 s each on 16 vCPUs (AMD EPYC, Intel Xeon).", "optB88-vdW single point on a slab in our DFT code, with a search for lower electronic states, 2 runs (80 to 98 atoms): 48 to 56 s each on 16 vCPUs (Intel Xeon).", "RPBE single point on a slab in our DFT code, with a search for lower electronic states, 2 runs (80 to 98 atoms): 28 to 106 s each on 16 vCPUs (AMD EPYC, Intel Xeon).", "searches for saddles and their ends with a learned potential, and not DFT (98 atoms): 26 s on one shared H100.", "rev-vdW-DF2 force constants of an adsorbate by finite differences in our DFT code, 3 runs (98 atoms): 660 to 1,030 s each on 16 vCPUs (AMD EPYC, Intel Xeon)."]}